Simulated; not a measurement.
{"material": "amorphous As₁₄Se₅₉Te₂₇", "nominal_atomic_percent": {"As": 14.0, "Se": 59.0, "Te": 27.0}, "how_its_cells_were_made": "A learned potential (a NEP) cooled 6 melts of about 100 atoms (starting temperature 1200 K) at 0.7 K/ps, under 0.3 GPa, and another, PET-MAD, annealed them. VASP, in r²SCAN+rVV10 without spin, then relaxed each glass's atoms and volume at 0 K. The melts were cooled under a load, which was chosen to bring six trial glasses near their measured densities. So fast a quench leaves more disorder than a real glass has, and the composition may really crystallise or unmix.", "cell": "Number 2 of 6. One cell's values scatter about the glass's.", "atoms_in_the_cell": {"As": 14, "Se": 59, "Te": 27}, "structure": {"method": "A learned potential's quench, last relaxed in r²SCAN+rVV10 by our DFT code.", "cubic_cell_side_angstrom": 14.61, "positions_angstrom": {"As": [[9.04, 7.92, 13.4], [4.1, 7.23, 8.16], [8.23, 11.45, 12.54], [3.66, 12.78, 8.5], [5.96, 13.24, 6.41], [9.16, 4.43, 13.32], [12.06, 9.27, 10.75], [10.78, 2.35, 10.08], [8.78, 2.98, 7.0], [5.21, 9.04, 5.2], [6.31, 13.94, 11.1], [8.6, 11.79, 5.04], [0.44, 12.76, 10.05], [0.75, 5.75, 7.8]], "Se": [[9.06, 6.19, 11.7], [0.45, 2.48, 5.0], [9.5, 10.66, 0.54], [1.25, 4.73, 4.49], [7.98, 2.8, 12.08], [2.2, 3.5, 11.58], [13.0, 1.46, 10.41], [1.87, 11.17, 8.81], [9.9, 0.12, 10.56], [9.09, 14.17, 1.89], [5.12, 7.51, 3.25], [11.38, 8.33, 13.8], [1.85, 10.1, 0.61], [10.22, 8.45, 5.51], [10.85, 1.91, 7.69], [4.97, 6.19, 11.81], [4.64, 13.88, 0.63], [5.37, 11.24, 7.69], [11.49, 3.9, 12.82], [4.11, 13.02, 10.87], [5.89, 6.55, 9.71], [12.63, 2.77, 4.7], [0.07, 3.42, 8.0], [8.32, 13.45, 6.8], [12.05, 13.93, 4.83], [13.94, 12.43, 13.29], [7.89, 12.21, 1.32], [12.98, 12.43, 8.82], [2.53, 8.39, 13.81], [10.87, 5.27, 1.79], [1.43, 6.26, 10.12], [14.2, 9.24, 11.91], [12.1, 1.13, 3.18], [12.54, 6.94, 4.49], [3.74, 14.47, 3.51], [5.88, 7.09, 6.54], [6.39, 12.34, 4.19], [8.67, 3.09, 3.04], [8.73, 9.35, 11.49], [6.65, 0.85, 9.19], [5.58, 9.03, 1.43], [12.73, 8.86, 8.43], [14.11, 3.49, 10.36], [3.07, 5.12, 7.53], [5.45, 9.43, 11.62], [5.95, 10.97, 13.35], [0.36, 4.35, 2.3], [3.38, 2.79, 1.42], [9.5, 4.91, 5.57], [1.24, 0.13, 8.9], [8.26, 9.76, 6.28], [11.65, 11.63, 10.66], [8.44, 4.39, 8.86], [6.51, 5.15, 0.71], [2.19, 1.2, 12.07], [2.89, 9.03, 5.86], [7.71, 12.2, 10.26], [1.05, 1.05, 14.15], [12.67, 12.72, 0.61]], "Te": [[5.43, 1.58, 0.41], [3.41, 1.36, 5.66], [9.46, 9.11, 2.75], [8.56, 1.17, 14.34], [7.35, 5.34, 3.19], [9.4, 6.59, 7.5], [2.94, 9.65, 11.59], [1.52, 13.01, 3.12], [14.12, 8.85, 4.94], [1.65, 13.19, 14.15], [14.12, 6.71, 11.72], [3.94, 10.83, 2.12], [6.74, 1.47, 3.59], [10.5, 14.3, 12.95], [5.03, 3.39, 4.63], [4.83, 3.55, 12.05], [12.32, 3.61, 0.61], [12.0, 6.46, 8.64], [4.66, 2.35, 9.48], [1.47, 12.04, 5.74], [3.98, 5.18, 0.69], [14.54, 14.2, 6.71], [1.8, 7.79, 3.67], [11.95, 7.73, 1.85], [0.32, 6.66, 1.26], [13.61, 10.9, 2.29], [11.34, 11.72, 3.77]]}}, "density": {"method": "The volume that VASP's r²SCAN+rVV10 gave after the learned potential's quench.", "known_error": "It was about 4% under the measured density in 32 chalcogenide glasses and films.", "g_per_cm3": 4.87}, "thermal_conductivity": {"method": "Calculated by the harmonic theory of Allen and Feldman, in r²SCAN+rVV10 without spin, by our plane-wave PAW DFT code. That relaxed the cell's atoms again at its volume, to 0.003 eV/Å, and found its force constants by perturbation theory, at 300 eV and Γ. They were interpolated to 4×4×4 wavevectors. The long-ranged forces of the Born charges are left out in this cell, where the filled and empty levels at that k-point, which may be a defect's, lie within 0.5 eV, and the levels there are smeared by 0.05 eV. A mode's diffusivity sums its couplings to the others by the heat flux, and we gave that sum's delta function a Gaussian's standard deviation of 0.32 meV, which is four spacings of the lower half of the modes. The modes have Bose–Einstein statistics, and the structure is frozen at every temperature. Anharmonicity, the long free paths of sound waves, any electrons' heat and a film's interfaces are left out.", "known_error": "It usually reads low, and it failed its check on changes. For about 35 chalcogenide glasses and films at room temperature, it gave a median of about 0.75 of the measured value, and 0.6 to 1.15 for eight in ten. Most bulk selenides read about 0.7, as did Ge₂Sb₂Te₅, the best-measured film, while one laboratory's films and two Te-rich glasses mostly read high. It followed the changes among bulk Ge–Ga–Se glasses, but among like tellurides it did worse than assuming none. Other temperatures are unchecked, and many such glasses soften or crystallise below 600 K.", "at_300_k_w_per_m_k": 0.144, "along_x_y_and_z_at_300_k_w_per_m_k": [0.142, 0.157, 0.132], "by_temperature_w_per_m_k": {"100 K": 0.134, "150 K": 0.14, "200 K": 0.142, "250 K": 0.143, "300 K": 0.144, "400 K": 0.144, "500 K": 0.145, "600 K": 0.145}}, "run_times": ["r²SCAN+rVV10 relaxation, perturbation theory and Allen–Feldman sums in our DFT code (100 atoms): 1,283 s on 16 vCPUs (AMD EPYC)."]}